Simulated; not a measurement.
{"material": "amorphous SiO₂/largely crystalline HfO₂ with an oxide layer of 75% Al and 25% B", "family": "dipole layers between amorphous silica and largely crystalline hafnia", "design": {"dopant": "Al", "codopant": "B", "share": 25}, "added_cations_1e14_per_cm2": {"Al": 5.44, "B": 1.81}, "method": "Learned potentials made this structure. NEP89 quenched the two films, and PET-MAD relaxed them, and then, with every mass set to 25 u, melted the middle of the stack at 5000 K, held it at 3200 K for 4.5 ps, cooled it to 1400 K in 9 ps and then to 100 K, and relaxed it. r²SCAN at 500 eV (PAW, Γ point, dipole correction) then relaxed it for up to 12 steps, towards 0.12 eV/Å. Atoms tagged 0 stayed where the potentials put them, and those tagged 2 moved as one body. The undoped stacks' and crystalline oxides' values were calculated beforehand in the DFT code, with the same PAW files. A threshold shift is the vacuum step of a blank, which is the same stack with a layer of HfO₂, less this stack's.", "check_against_measurements": "This method missed its check: for six elements, differences between mean shifts were 0.32 V off, where 0.25 was allowed and predicting no change gives 0.44. That supports a large change's direction, and not its size. The other quantities are unchecked. Measured with Al alone, in other stacks: +40 mV for each 10¹⁴/cm² (Suarez-Segovia et al., IEEE Electron Device Letters), and +0.12 V for 0.56 nm of its oxide (Zheng et al., IEEE Transactions on Electron Devices, 2022). No measured shift was compared for B.", "limits": "There is no silicon channel, gate metal or fixed charge, and the layer was put at the interface by hand. The potentials have no explicit long-range electrostatics. PET-MAD's energies favour large dipoles more than r²SCAN's do, so it probably exaggerates differences between layers. The slab's free faces can set its gap. The melt's height is fixed by an assumed volume for each oxide, which the added thickness mostly repeats.", "note": "This is one small glass. Its step scatters from glass to glass by 0.6 to 1.2 V, depending on the layer, so only the mean of many is a prediction. A state's shares are as the DFT code divides it among the atoms, and another division would give other shares.", "zero_of_the_shifts": "The blank only adds HfO₂ to HfO₂, which should shift nothing, yet its vacuum step lies 0.26 ± 0.05 V from that of the stack with no layer, for an unknown cause. So the zero of these shifts is unsure by about that much, and those from the blank were mostly more negative than the measured ones.", "threshold_shift_of_all_cells_V": {"mean": 0.13, "standard_error": 0.077, "cells": 128, "mean_from_the_stack_with_no_layer": 0.394}, "r2SCAN": {"vacuum_step_hafnia_less_silica_eV": -2.003, "slab_gap_eV": 4.091, "highest_filled_state_shares": {"O": 0.95, "Si": 0.02, "Hf": 0.0, "Al": 0.03, "B": 0.0}, "lowest_empty_state_shares": {"O": 0.39, "Si": 0.0, "Hf": 0.61, "Al": 0.0, "B": 0.0}, "threshold_shift_V": 0.174, "largest_force_left_eV_per_angstrom": 0.086, "dopants": {"Al": {"effective_coordination_number": 4.08, "oxygen_bond_angstrom": 1.792, "share_of_its_oxygens_on_Si": 0.52, "share_of_its_oxygens_on_Hf": 0.48}, "B": {"effective_coordination_number": 3.19, "oxygen_bond_angstrom": 1.402, "share_of_its_oxygens_on_Si": 0.0, "share_of_its_oxygens_on_Hf": 0.8}}, "Si_O_Si_bridges": 41, "oxygens_on_one_Si": 14, "O_O_bonds": 0}, "structure_from_the_learned_potentials": {"cell_angstrom": [10.5, 10.5, 28.0], "elements": "O O Si O O Si O O O O Si Si O Si O O Si Si Si O Si O O O Si Si O O O O Si Si O O O O Si O O O O O Si O Si Si O Si O O O O Si O O O O O O O O Si O Si Si Si O O Si O O O O O Hf O O O O O O Hf Hf Hf Hf O Hf Hf O O O O O O O Hf O Hf O O O O O O Hf O Hf Hf O O Hf O Hf O O O O O Hf Hf Hf O O Hf O O O Hf O O O Hf Hf O O Hf O O O O Hf Hf O O O O Al O O O O O Al O O Al Al O B Al O O Al B", "tags": "10011100110111100111001010010100011010000001010000110001011001111111010121122121211112211111222221211221122211222122111111112222111221221211222211111111111111111111", "positions_angstrom": [[10.205, 3.46, 11.406], [4.109, 6.675, 7.256], [1.584, 4.051, 7.779], [9.127, 5.508, 13.367], [7.395, 5.213, 10.83], [1.204, 4.098, 11.049], [2.352, 7.379, 5.502], [8.678, 5.124, 7.396], [3.197, 1.189, 10.342], [8.64, 3.353, 9.408], [1.629, 8.667, 6.223], [8.844, 8.502, 11.05], [1.106, 5.164, 18.269], [2.239, 8.716, 9.301], [3.387, 1.207, 13.883], [1.655, 8.47, 7.849], [7.398, 9.168, 8.312], [3.066, 8.296, 13.263], [0.334, 0.115, 10.992], [4.802, 5.303, 11.265], [3.836, 0.393, 6.081], [2.869, 3.189, 7.311], [2.078, 3.087, 15.418], [0.127, 3.354, 7.615], [3.015, 4.377, 15.46], [7.943, 5.652, 6.032], [7.91, 9.407, 5.212], [2.176, 7.294, 10.039], [6.96, 10.434, 7.392], [3.722, 9.318, 9.405], [5.672, 6.67, 7.675], [6.789, 10.482, 5.771], [5.194, 10.15, 5.531], [1.17, 9.745, 9.976], [4.077, 9.532, 12.809], [5.534, 3.272, 6.437], [1.106, 7.11, 11.232], [0.074, 8.82, 5.735], [6.182, 8.06, 8.371], [6.534, 6.389, 6.344], [7.602, 4.289, 5.16], [2.514, 9.981, 5.829], [3.943, 3.288, 6.081], [5.7, 0.63, 9.788], [9.007, 8.393, 5.938], [4.775, 0.402, 13.389], [3.984, 0.674, 7.686], [2.973, 6.073, 6.25], [8.116, 2.613, 7.062], [3.692, 1.853, 5.327], [2.279, 3.275, 11.905], [1.583, 4.203, 9.449], [9.042, 3.619, 7.91], [3.614, 4.779, 5.427], [7.008, 1.477, 5.127], [1.637, 8.171, 12.393], [8.846, 6.849, 5.385], [1.154, 5.589, 11.702], [7.72, 1.898, 11.312], [8.65, 8.45, 7.536], [5.913, 5.393, 8.644], [4.138, 0.397, 9.297], [10.018, 1.234, 10.205], [9.116, 2.514, 10.673], [6.139, 1.814, 10.84], [5.947, 4.838, 10.223], [7.872, 7.736, 12.034], [5.757, 3.2, 10.137], [7.038, 2.917, 5.896], [9.721, 9.718, 11.858], [1.665, 5.462, 7.001], [5.188, 1.454, 12.171], [0.4, 6.112, 22.867], [4.191, 4.398, 14.365], [7.841, 4.208, 18.742], [8.04, 7.853, 20.858], [5.32, 0.858, 21.053], [10.259, 6.668, 15.295], [8.085, 2.601, 22.813], [9.365, 9.592, 19.113], [0.395, 2.612, 22.872], [2.719, 8.217, 18.774], [7.569, 1.196, 15.262], [7.05, 5.027, 15.374], [2.417, 3.893, 18.841], [0.393, 9.614, 22.873], [6.793, 4.352, 22.44], [10.218, 6.085, 17.394], [6.778, 9.606, 18.82], [8.959, 7.908, 17.086], [3.862, 9.746, 19.243], [6.494, 1.1, 17.021], [8.041, 4.35, 20.855], [8.085, 9.598, 22.819], [5.32, 4.357, 21.05], [1.542, 7.863, 22.444], [0.07, 0.86, 21.056], [10.429, 9.772, 17.307], [2.79, 7.869, 20.857], [9.078, 2.682, 19.144], [6.579, 6.352, 18.758], [8.04, 0.849, 20.86], [5.32, 7.86, 21.052], [9.728, 9.038, 15.241], [0.145, 10.31, 13.979], [0.068, 7.862, 21.058], [4.205, 2.608, 21.339], [6.791, 7.853, 22.443], [3.713, 4.208, 17.091], [3.702, 6.194, 19.244], [1.54, 0.862, 22.448], [8.09, 6.097, 22.813], [9.456, 2.607, 21.342], [1.088, 0.396, 15.648], [5.644, 2.606, 22.867], [2.836, 9.614, 22.818], [6.219, 4.236, 17.281], [3.708, 7.641, 17.123], [7.766, 7.979, 18.844], [4.973, 5.983, 17.624], [5.173, 2.463, 17.587], [10.104, 7.501, 10.711], [8.953, 0.626, 16.955], [7.813, 0.862, 18.687], [2.791, 4.36, 20.854], [2.841, 6.112, 22.808], [2.838, 2.615, 22.816], [9.458, 6.106, 21.341], [8.178, 7.112, 14.866], [1.109, 7.814, 17.265], [6.608, 2.541, 19.061], [9.454, 9.609, 21.345], [6.789, 0.852, 22.445], [3.539, 1.235, 17.032], [5.647, 6.106, 22.864], [4.208, 6.109, 21.336], [9.194, 6.134, 19.165], [0.07, 4.357, 21.056], [4.022, 2.475, 19.243], [2.398, 8.657, 14.713], [1.545, 4.36, 22.442], [4.203, 9.61, 21.343], [5.643, 9.605, 22.871], [2.791, 0.866, 20.861], [8.065, 9.271, 9.824], [1.556, 2.218, 18.746], [2.79, 1.657, 11.995], [6.019, 0.254, 14.368], [8.668, 4.883, 16.851], [7.126, 3.037, 15.044], [3.86, 6.946, 13.286], [6.465, 5.479, 13.452], [7.716, 6.006, 12.313], [9.194, 0.989, 14.079], [5.773, 6.397, 15.92], [4.724, 5.475, 13.015], [2.546, 1.425, 15.577], [2.239, 5.766, 15.603], [9.154, 7.833, 15.65], [2.371, 7.443, 15.955], [1.234, 0.648, 12.281], [1.563, 10.001, 18.434], [2.744, 0.849, 18.87], [9.272, 6.332, 14.373]]}, "structure_after_r2SCAN": {"cell_angstrom": [10.5, 10.5, 28.0], "elements": "O O Si O O Si O O O O Si Si O Si O O Si Si Si O Si O O O Si Si O O O O Si Si O O O O Si O O O O O Si O Si Si O Si O O O O Si O O O O O O O O Si O Si Si Si O O Si O O O O O Hf O O O O O O Hf Hf Hf Hf O Hf Hf O O O O O O O Hf O Hf O O O O O O Hf O Hf Hf O O Hf O Hf O O O O O Hf Hf Hf O O Hf O O O Hf O O O Hf Hf O O Hf O O O O Hf Hf O O O O Al O O O O O Al O O Al Al O B Al O O Al B", "tags": "10011100110111100111001010010100011010000001010000110001011001111111010121122121211112211111222221211221122211222122111111112222111221221211222211111111111111111111", "positions_angstrom": [[10.173, 3.499, 11.422], [4.109, 6.675, 7.256], [1.584, 4.051, 7.779], [8.912, 5.675, 13.478], [7.353, 5.272, 10.829], [1.149, 4.181, 11.035], [2.352, 7.379, 5.502], [8.678, 5.124, 7.396], [3.158, 1.308, 10.231], [8.613, 3.423, 9.411], [1.629, 8.667, 6.223], [8.856, 8.629, 11.004], [1.02, 5.637, 18.106], [2.245, 8.757, 9.284], [3.346, 1.427, 13.862], [1.655, 8.47, 7.849], [7.398, 9.168, 8.312], [2.97, 8.542, 13.12], [0.355, 0.216, 10.897], [4.723, 5.417, 11.169], [3.836, 0.393, 6.081], [2.869, 3.189, 7.311], [1.95, 3.425, 15.285], [0.127, 3.354, 7.615], [2.878, 4.722, 15.3], [7.943, 5.652, 6.032], [7.91, 9.407, 5.212], [2.166, 7.328, 10.011], [6.96, 10.434, 7.392], [3.718, 9.364, 9.45], [5.672, 6.67, 7.675], [6.789, 10.482, 5.771], [5.194, 10.15, 5.531], [1.162, 9.82, 9.89], [3.992, 9.78, 12.694], [5.534, 3.272, 6.437], [1.06, 7.191, 11.169], [0.074, 8.82, 5.735], [6.182, 8.06, 8.371], [6.534, 6.389, 6.344], [7.602, 4.289, 5.16], [2.514, 9.981, 5.829], [3.943, 3.288, 6.081], [5.676, 0.68, 9.803], [9.007, 8.393, 5.938], [4.702, 0.603, 13.349], [3.984, 0.674, 7.686], [2.973, 6.073, 6.25], [8.116, 2.613, 7.062], [3.692, 1.853, 5.327], [2.272, 3.413, 11.875], [1.542, 4.258, 9.442], [9.042, 3.619, 7.91], [3.614, 4.779, 5.427], [7.008, 1.477, 5.127], [1.567, 8.312, 12.265], [8.846, 6.849, 5.385], [1.036, 5.68, 11.675], [7.671, 1.961, 11.3], [8.65, 8.45, 7.536], [5.913, 5.393, 8.644], [4.125, 0.44, 9.285], [9.984, 1.314, 10.138], [9.079, 2.571, 10.667], [6.097, 1.9, 10.804], [5.909, 4.9, 10.207], [7.875, 7.873, 11.982], [5.722, 3.274, 10.103], [7.038, 2.917, 5.896], [9.737, 9.848, 11.803], [1.665, 5.462, 7.001], [5.047, 1.655, 12.104], [0.297, 6.58, 22.658], [4.067, 4.678, 14.229], [7.732, 4.636, 18.549], [7.937, 8.322, 20.65], [5.217, 1.326, 20.845], [10.158, 7.09, 15.139], [7.982, 3.07, 22.604], [9.252, 10.057, 18.924], [0.292, 3.08, 22.664], [2.642, 8.658, 18.566], [7.508, 1.546, 15.093], [6.974, 5.373, 15.202], [2.316, 4.333, 18.643], [0.29, 10.083, 22.665], [6.69, 4.821, 22.231], [10.108, 6.516, 17.23], [6.668, 10.05, 18.638], [8.866, 8.355, 16.909], [3.764, 10.195, 19.034], [6.396, 1.502, 16.837], [7.937, 4.819, 20.646], [7.982, 10.066, 22.61], [5.216, 4.826, 20.841], [1.439, 8.332, 22.236], [-0.033, 1.328, 20.848], [10.337, 10.187, 17.126], [2.687, 8.337, 20.649], [8.981, 3.142, 18.938], [6.476, 6.809, 18.523], [7.937, 1.318, 20.652], [5.216, 8.329, 20.843], [9.584, 9.455, 15.034], [0.065, 10.702, 13.837], [-0.035, 8.331, 20.849], [4.101, 3.077, 21.13], [6.688, 8.322, 22.234], [3.6, 4.62, 16.905], [3.629, 6.657, 19.044], [1.437, 1.331, 22.239], [7.986, 6.566, 22.604], [9.353, 3.075, 21.133], [0.992, 0.75, 15.539], [5.54, 3.074, 22.658], [2.733, 10.082, 22.609], [6.117, 4.651, 17.098], [3.592, 8.038, 16.904], [7.652, 8.425, 18.645], [4.872, 6.406, 17.391], [5.089, 2.874, 17.395], [10.075, 7.607, 10.628], [8.861, 1.047, 16.75], [7.717, 1.284, 18.483], [2.688, 4.829, 20.645], [2.738, 6.581, 22.6], [2.735, 3.084, 22.607], [9.355, 6.575, 21.132], [8.067, 7.513, 14.728], [1.002, 8.238, 17.088], [6.508, 2.963, 18.869], [9.351, 10.078, 21.136], [6.686, 1.321, 22.236], [3.441, 1.623, 16.906], [5.544, 6.575, 22.655], [4.105, 6.578, 21.127], [9.092, 6.602, 18.98], [-0.033, 4.826, 20.847], [3.935, 2.957, 19.048], [2.276, 8.988, 14.531], [1.442, 4.828, 22.234], [4.1, 10.078, 21.134], [5.54, 10.074, 22.662], [2.688, 1.335, 20.652], [8.058, 9.38, 9.797], [1.456, 2.665, 18.557], [2.843, 1.815, 11.876], [6.007, 0.477, 14.246], [8.585, 5.29, 16.685], [7.004, 3.37, 14.887], [3.788, 7.208, 13.154], [6.327, 5.768, 13.325], [7.641, 6.167, 12.241], [9.142, 1.412, 13.885], [5.68, 6.77, 15.695], [4.608, 5.719, 12.882], [2.453, 1.774, 15.451], [2.108, 6.122, 15.416], [9.041, 8.26, 15.476], [2.231, 7.797, 15.78], [1.255, 0.804, 12.154], [1.454, 10.427, 18.27], [2.636, 1.284, 18.672], [9.129, 6.676, 14.311]]}, "run_times": ["melt and quench of 2 cells with the learned potential PET-MAD, 64 runs (164 atoms): 2,180 to 7,327 s each on 4 vCPUs (AMD EPYC, Intel Xeon).", "r²SCAN relaxation, 128 runs (164 atoms): 112 to 1,046 s each on 16 vCPUs (AMD EPYC, Intel Xeon).", "HSE06 single point, 4 runs (164 atoms): 366 to 703 s each on 16 vCPUs (AMD EPYC)."]}